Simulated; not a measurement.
{"property": "capture of carriers at a defect's level", "host": "wurtzite AlN", "formula": "AlN", "space_group": "P6_3mc", "defect": "Ge on a site of Al", "symbol": "Ge_Al", "level": "(+1/0)", "series": ["Capture at the levels of Ge_Al in wurtzite AlN", "Capture at the (+1/0) level of Ge_Al in wurtzite AlN, alone and with a neighbouring defect", "Capture at the (+1/0) level of defects on a site of Al in wurtzite AlN", "Capture at the (+1/0) level of Ge on a cation's site, in several hosts"], "method": "Every value is calculated by DFT, and not measured, in our plane-wave PAW DFT code. Each is under its method's name: the screened hybrid HSE06; DD-r²SCAN, which is r²SCAN with a share of 1/ε∞ = 0.236 of unscreened exact exchange; the middle-range hybrid HISS; or plain r²SCAN, whose gap is too narrow. The cell has 160 sites, on r²SCAN's lattice, with one mean-value k-point and smooth cutoffs centred on 480 eV (HSE06 and HISS) and 510 eV (DD-r²SCAN and r²SCAN). Each charge's start came from a search of many sites, shapes and spins in r²SCAN and HSE06, on an earlier build. HSE06 relaxed those starts. To find two states that a downhill path joins, one charge's structure is then given the other charge and relaxed. Each method relaxed both states at those spins, and followed each along the line through the minima, with closed shells kept unpolarised. Lower electronic states were searched for at both minima's structures, and not at the other points. The points take a looser SCF tolerance than the default, which moved a test's energy by under 0.2 meV. Where the carrier leaves its orbital on the defect, the difference of the two curves is extended as a straight line. Levels have Kumagai and Oba's correction (Phys. Rev. B 89, 195205), and count from that method's own band edges. The ions beyond the cell are added, as a second vibration that a point charge displaces, to the relaxation energies, Huang–Rhys factors, light, barriers and cross-sections. Cross-sections follow Alkauskas, Yan and Van de Walle (Phys. Rev. B 90, 075202), on each method's anharmonic curves. All take HSE06's electron–phonon coupling with the bands within 26 meV of the edge, uncorrected for the cell's charge, and a point charge's Sommerfeld factor at HSE06's harmonic mean mass. That analysis is by our own code. There is no spin–orbit coupling, dispersion term, vibrational entropy or narrowing of the gap by vibrations.", "lab_check": {"result": "This kind missed most of the marks that were set before it was compared with measurements. Only its levels passed. The figures are HSE06's, mostly for Si, Ge and GaN, and no gate oxide or silicon nitride was checked.", "levels": "Passed in HSE06 and DD-r²SCAN, and missed in the other two. 55 of 57 were found, and missed by 0.13 eV on average (10% of the gap), and by up to 0.67. DD-r²SCAN's missed by 0.13, HISS's by 0.18 and r²SCAN's by 0.28. Differences within a host missed by 0.14 eV, which is 90% of their mean size, though those over 0.2 eV had the right sign in 93% of pairs. The only three in oxides (Ga₂O₃ and ZnO) were all about 0.4 eV too shallow (34 to 71% of their depth). HSE06's gaps of GaN and AlN are 8% too narrow, and the other hybrids' 5 to 16% too wide. Oxides' gaps may be further off.", "relaxation_energies": "Missed. 20 were too large by 0.17 eV on average (53% of the measured mean), as an offset and not a factor, and the other hybrids' were larger still. In GaN about 0.07 eV of that comes from how the measured ones are defined. Changes within a host were good to 28%, and those over 0.1 eV had the right sign in 96% of pairs. Ten phonon energies were 37% too low, largely as they leave out the ions beyond the cell.", "light": "Missed. All 16 energies were too low, by 0.45 eV on average (17%; DD-r²SCAN's missed by 12% and HISS's by 11%) and by up to 1.3 in ZnO, though changes over 0.2 eV within a host all had the right sign. Ten widths in GaN were within 11% on average, but their order was unreliable.", "cross_sections": "Missed badly. 30 of 44 got a value. The 16 that release under three times their relaxation energy were off by a median factor of 10, and by up to 10⁵. The other 14 were off by a median factor of about 6,000, and by up to 10¹⁰ or more, nearly all too low, as were all 7 at attractive centres.", "barriers": "Missed. The cross-sections' own had a value for only 11, which missed by 0.02 eV on average, or as much as their size. Of the 16 classical barriers on the curves, 8 were under 0.1 eV, and the rest were 0.12 to 2.3 eV. So a high barrier or a small cross-section here doesn't show that the real capture is slow."}, "known_error": "A random sample, of 69 levels of 25 defects, was repeated in HSE06 in a cell about twice as large, at one k-point. In gaps over 2 eV the levels moved by 0.3% of the gap on average, the relaxation energies by 1.5% of their mean and the barriers by 5% of theirs. In narrower gaps those were 1.3%, 7% and 27%, the last mostly in a few cases. Cross-sections typically moved under twofold, but at worst by over 10⁵ (in Ge). By the later, fuller set of those repeats, about one in nine distances between the minima, and one in seven Huang–Rhys factors, moved by 10% or more. Searching 26 crossings in all coordinates changed their barriers by about 20% of their mean, and lowered 5 by over 0.1 eV. In a small cell, VASP's HSE06 repeated 172 sums of the two relaxation energies to 0.3% of their mean in the wider gaps, and to 0.5% in the narrower. In one more it ended in another electronic state, and was 55% higher. A barrier that rests on an extended curve is rough. Searching 61 defects again, with three times the random moves, found a lower state at 7 of their 183 stable charges (4%).", "definitions": "Q is the mass-weighted distance along the straight line from the higher charge's minimum (x = 0) to the lower's (x = 1). A charge's relaxation energy is its energy at the other's structure above its own minimum. Its phonon energy is from the cell's curvature along Q about that minimum, and its Huang–Rhys factor counts the phonons in its relaxation. A barrier on the curves is the least classical energy at which the two states meet, with the carrier at its band's edge. Tunnelling or a crossing off the line can make a real activation energy far lower, and a repulsive centre's field adds to it. Marcus's is (released − λ)²/4λ, for the mean relaxation energy λ, where the two are within twofold. A capture is inverted if it releases more than the final charge's relaxation energy. Light's energies are vertical ones, between the level and that band's edge. They're given where they lie in the gap and both charges keep the carrier on the defect, and don't show that it glows. A width is at half height, for a Gaussian. It takes one vibration along the line for all those in the cell, and so is narrower than they would give wherever soft and stiff ones both take part. A cross-section is for direct capture by many phonons alone, into one final structure, and is the coefficient over √(3kT/m), with the density-of-states mass. It leaves out capture through excited or hydrogen-like states, other vibrations, Auger capture and light, so a real one can be far larger. The carrier is taken to be in its band, though many oxides trap holes by themselves. A host's atom between the sites, with an empty site beside it, has sometimes just swung aside by about 1 Å, with its bonds whole. A small v is a vacancy.", "notes_with_values_in_HSE06_unless_they_name_another_method": ["Some of these results are doubtful; see the notes after them."], "band_gap_eV": {"HSE06": 5.59, "DD-r²SCAN": 6.65, "HISS": 6.62, "r²SCAN": 4.91}, "level_above_valence_band_eV": {"HSE06": 5.24, "DD-r²SCAN": 5.79, "HISS": 5.93, "r²SCAN": 4.56}, "distance_between_the_minima_u½Å": {"HSE06": 2.31, "DD-r²SCAN": 2.43, "HISS": 2.42, "r²SCAN": 2.24}, "longest_move_of_an_atom_Å": {"HSE06": 0.19, "DD-r²SCAN": 0.21, "HISS": 0.21, "r²SCAN": 0.2}, "part_of_each_relaxation_energy_from_ions_beyond_the_cell_eV": 0.2, "states": [{"charge": 1, "net_spin_μB": 0, "structure_in_HSE06": "One Ge lies on a 4-fold site of Al, with 4 N at 1.87 to 1.88 Å.", "relaxation_energy_eV": {"HSE06": 1.54, "DD-r²SCAN": 1.67, "HISS": 1.72, "r²SCAN": 1.51}, "phonon_energy_meV": {"HSE06": 47, "DD-r²SCAN": 47, "HISS": 48, "r²SCAN": 49}, "Huang_Rhys_factor": {"HSE06": 30.0, "DD-r²SCAN": 33.0, "HISS": 33.0, "r²SCAN": 28.0}}, {"charge": 0, "net_spin_μB": 1, "structure_in_HSE06": "One Ge lies on a 4-fold site of Al, with 4 N at 1.97 to 2.00 Å.", "relaxation_is_a_rough_one_from_an_extended_curve_in": "HSE06, DD-r²SCAN, HISS and r²SCAN", "relaxation_energy_eV": {"HSE06": 1.19, "DD-r²SCAN": 1.46, "HISS": 1.5, "r²SCAN": 1.16}, "phonon_energy_meV": {"HSE06": 42, "DD-r²SCAN": 44, "HISS": 45, "r²SCAN": 42}, "Huang_Rhys_factor": {"HSE06": 25.0, "DD-r²SCAN": 30.0, "HISS": 31.0, "r²SCAN": 24.0}}], "electron_capture": {"reaction": "Ge_Al(+1) + e⁻ → Ge_Al(0)", "centre": "attractive", "energy_released_eV": {"HSE06": 0.35, "DD-r²SCAN": 0.86, "HISS": 0.69, "r²SCAN": 0.35}, "barrier_rests_on_an_extended_curve_in": "HSE06, DD-r²SCAN, HISS and r²SCAN", "barrier_on_the_curves_eV": {"DD-r²SCAN": 0.07}, "Marcus's_barrier_eV": {"HSE06": 0.19, "DD-r²SCAN": 0.08, "HISS": 0.13, "r²SCAN": 0.18}, "absorbed_light_that_frees_the_carrier_eV": {"HSE06": 1.89, "DD-r²SCAN": 2.53, "HISS": 2.41, "r²SCAN": 1.85}, "doubts_on_the_cross_section": "An attractive centre often captures much faster through its hydrogen-like states. A value over 1.4e-13 cm² passes what s-wave scattering allows at 300 K, so it only shows that the capture is very fast.", "direct_multiphonon_cross_section_at_300_K_cm²": {"HSE06": 1e-14, "DD-r²SCAN": 3.9e-13, "HISS": 6.1e-14, "r²SCAN": 1.2e-14}, "its_range_among_the_hybrids_in_decades": 1.6, "in_HSE06": {"coupling_eV_per_u½Å": 0.25, "coupling_taken_at": "Ge_Al(0)", "Sommerfeld_factor_at_300_K": 11.0, "coefficient_at_300_K_cm³_per_s": 2.2e-07, "cross_section_cm²": {"150 K": 2.7e-15, "450 K": 2.4e-14}, "its_activation_energy_near_300_K_eV": 0.06}}, "hole_capture": {"reaction": "Ge_Al(0) + h⁺ → Ge_Al(+1)", "centre": "neutral", "energy_released_eV": {"HSE06": 5.24, "DD-r²SCAN": 5.79, "HISS": 5.93, "r²SCAN": 4.56}, "barrier_on_the_curves_eV": {"HSE06": "over 2.5", "DD-r²SCAN": "over 2.5", "HISS": "over 2.5"}, "Marcus's_barrier_eV": {"HSE06": "over 2.5", "DD-r²SCAN": "over 2.5", "HISS": "over 2.5", "r²SCAN": 1.96}, "emitted_light_eV": {"HSE06": 3.7, "DD-r²SCAN": 4.11, "HISS": 4.21, "r²SCAN": 3.05}, "its_width_at_0_K_eV": {"HSE06": 0.68, "DD-r²SCAN": 0.69, "HISS": 0.71, "r²SCAN": 0.67}, "doubts_on_the_cross_section": "In HSE06 the capture releases over three times its relaxation energy, where one vibration gives far too little, and other routes usually take over.", "direct_multiphonon_cross_section_at_300_K_cm²": {"HSE06": "under 1e-24", "DD-r²SCAN": "under 1e-24", "HISS": "under 1e-24", "r²SCAN": "under 1e-24"}, "in_HSE06": {"coupling_eV_per_u½Å": 0.012, "coupling_taken_at": "Ge_Al(0)", "Sommerfeld_factor_at_300_K": 1.0}}, "agreement_between_methods": {"the_level_lies": {"in the gap's upper half": "HSE06, DD-r²SCAN, HISS and r²SCAN"}, "the_lower_barrier_on_the_curves_is": {"the electron's": "HSE06, DD-r²SCAN, HISS and r²SCAN"}, "the_electron's_capture_is": {"not inverted": "HSE06, DD-r²SCAN, HISS and r²SCAN"}, "the_hole's_capture_is": {"inverted": "HSE06, DD-r²SCAN, HISS and r²SCAN"}, "range_of_λ_among_the_hybrids_as_percent_of_its_mean": 16}, "atoms_in_HSE06": {"orbital_that_takes_the_carrier": "By Löwdin's projections at x = 0.5 and one k-point, which can make like atoms differ, it has 26% on Ge1 (mostly s), 12% on N1 (mostly p), 11% on N2 (mostly p) and 10% on N4 (mostly p), and 8% on the half of the atoms that is furthest from the defect.", "bonds_and_near_distances_that_change_most_Å_from_+1_to_0": ["N1–Ge1 1.867 → 1.987", "N4–Ge1 1.877 → 1.995", "N2–Ge1 1.867 → 1.980", "N3–Ge1 1.867 → 1.972", "Al2–N1 1.927 → 1.859", "Al1–N1 1.939 → 1.872"], "columns": "atom | place at x = 0, in Å from the defect's middle | move to x = 1, in Å | moments at x = 0 and 1, in μB | Bader charges likewise", "nearest_atoms": ["Ge1 | 0.00 0.00 0.00 | 0.16 0.09 0.06 | 0.00 0.26 | 2.12 1.57", "N1 | 1.53 -0.89 -0.59 | 0.10 -0.13 -0.10 | 0.00 0.14 | -2.21 -2.24", "N2 | 0.00 1.77 -0.59 | -0.07 0.14 -0.09 | 0.00 0.14 | -2.21 -2.24", "N3 | -1.53 -0.89 -0.59 | 0.07 0.04 0.03 | 0.00 0.00 | -2.21 -2.24", "N4 | 0.00 0.00 1.88 | -0.04 -0.02 0.16 | 0.00 0.12 | -2.21 -2.25", "Al1 | 1.55 -0.90 -2.53 | 0.02 -0.03 -0.03 | 0.00 0.01 | 2.48 2.48", "Al2 | 1.55 -2.72 0.00 | 0.02 -0.03 -0.01 | 0.00 0.01 | 2.48 2.48"]}, "curves_in_HSE06": {"columns": "x | Q in u½Å | the cell's energy in eV above its own minimum, of Ge_Al(+1) | of Ge_Al(0). Brackets mark a point that the curve leaves out, as one charge's electrons are changing their state there or before it, and a dash one that wasn't obtained.", "points": ["-1.31 | -3.04 | 2.600 | (3.286)", "-0.97 | -2.24 | 1.402 | (2.092)", "-0.64 | -1.48 | 0.604 | (1.289)", "-0.32 | -0.73 | 0.146 | (0.804)", "0.00 | 0.00 | 0.000 | (0.569)", "0.25 | 0.58 | 0.089 | (0.440)", "0.50 | 1.16 | 0.349 | 0.245", "0.75 | 1.74 | 0.769 | 0.068", "1.00 | 2.31 | 1.336 | 0.000", "1.37 | 3.16 | 2.398 | 0.159", "1.71 | 3.95 | 3.603 | 0.600", "2.08 | 4.82 | 5.111 | 1.388", "2.49 | 5.77 | 6.934 | 2.578"]}, "host_crystal": {"primitive_cell_Å": ["3.1071 0.0000 0.0000", "-1.5536 2.6908 0.0000", "0.0000 0.0000 4.9789"], "supercell_matrix": [[-4, 0, 0], [1, -2, 2], [2, 5, 0]], "nearest_image_Å": 12.4, "means_over_directions_in_r²SCAN": {"optical_permittivity": 4.24, "static_permittivity": 8.23, "mean_longitudinal_optical_phonon_meV": 113}, "masses_of_one_band_and_valley_in_HSE06": {"electron": {"density_of_states": 0.3, "harmonic_mean": 0.3}, "hole": {"density_of_states": 1.6, "harmonic_mean": 0.64}}}, "notes_on_the_results": {"notes_with_values_in_HSE06_unless_they_name_another_method": ["Ge_Al(0) is never the lowest charge (a negative U), by at least 0.48 eV: +1 and -1 are equal at 4.76 eV from the valence band's edge."]}, "run_times": ["HSE06 relaxation and search for lower electronic states in our DFT code, 3 runs (160 atoms): 15 to 26 s each on one H100.", "HSE06 in our DFT code: both charges' relaxations, the points of both curves, and the searches for lower electronic states (160 atoms): 180 s on one H100.", "HSE06 relaxation of the perfect supercell, and band edges in the primitive cell, in our DFT code (160 atoms): 16 s on one H200.", "HSE06 electron–phonon couplings with the band edges in our DFT code (160 atoms): 69 s on one H100.", "DD-r²SCAN in our DFT code: both charges' relaxations, the points of both curves, and the searches for lower electronic states (160 atoms): 168 s on one H100.", "DD-r²SCAN relaxation of the perfect supercell, and band edges in the primitive cell, in our DFT code (160 atoms): 17 s on one H200.", "HISS in our DFT code: both charges' relaxations, the points of both curves, and the searches for lower electronic states (160 atoms): 159 s on one H100.", "HISS relaxation of the perfect supercell, and band edges in the primitive cell, in our DFT code (160 atoms): 34 s on one H200.", "r²SCAN in our DFT code: both charges' relaxations, the points of both curves, and the searches for lower electronic states (160 atoms): 441 s on 32 vCPUs (AMD EPYC 9755).", "r²SCAN relaxation of the perfect supercell, and band edges in the primitive cell, in our DFT code (160 atoms): 12 s on one H200."]}